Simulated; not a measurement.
{"formula": "Ti3O5", "space_group": "C2/m", "property": "Raman spectrum", "method": {"name": "harmonic modes at Γ, from force constants by displacements in r²SCAN+U", "program": "The DFT code, with our own scripts for the modes and their symmetries", "known_error": "In our tests on 11 magnets with a gap, ten of them with a U, half of 62 measured Raman lines were met within 1.2%, and nine in ten within 3.8%."}, "notes": ["Only a few kinds of bond are examined in naming a mode's motion, so it may also stretch others.", "Scattering by magnons is left out.", "The remaining notes are on the crystal's structure and ground state.", "A real form can lie above another if it is made at high pressure or temperature. DFT can also misrank two forms, as r²SCAN puts rutile above anatase, and hcp Co above bcc.", "r²SCAN+U can choose the wrong magnetic order, or give one to a crystal that really has none.", "A U can give moments to a compound with one d electron that really has none, as it does the metal SrVO₃, and VO₂, whose ions really pair."], "caution": "The crystal's structure or ground state is in some doubt; see the notes after the results.", "values": {"lines_allowed_by_symmetry": 24, "strongest_line_cm-1": null, "strongest_line_percent_of_area": null, "strongest_line_efficiency_1e-9_per_cm_per_sr": null, "total_efficiency_1e-9_per_cm_per_sr": null, "lines": [{"frequency_cm-1": 87, "symmetry": "Bg", "kinetic_energy_and_motion": "Ti 87%"}, {"frequency_cm-1": 121, "symmetry": "Ag", "kinetic_energy_and_motion": "Ti 67%, O 33%"}, {"frequency_cm-1": 171, "symmetry": "Bg", "kinetic_energy_and_motion": "Ti 86%"}, {"frequency_cm-1": 187, "symmetry": "Ag", "kinetic_energy_and_motion": "Ti 84%, O 16%"}, {"frequency_cm-1": 213, "symmetry": "Bg", "kinetic_energy_and_motion": "Ti 89%"}, {"frequency_cm-1": 229, "symmetry": "Ag", "kinetic_energy_and_motion": "Ti 72%, O 28%"}, {"frequency_cm-1": 240, "symmetry": "Bg", "kinetic_energy_and_motion": "O 84%, Ti 16%"}, {"frequency_cm-1": 249, "symmetry": "Ag", "kinetic_energy_and_motion": "O 55%, Ti 45%"}, {"frequency_cm-1": 259, "symmetry": "Bg", "kinetic_energy_and_motion": "O 92%"}, {"frequency_cm-1": 299, "symmetry": "Ag", "kinetic_energy_and_motion": "Ti 56%, O 44%"}, {"frequency_cm-1": 320, "symmetry": "Ag", "kinetic_energy_and_motion": "Ti 74%, O 26%"}, {"frequency_cm-1": 336, "symmetry": "Ag", "kinetic_energy_and_motion": "O 65%, Ti 35%"}, {"frequency_cm-1": 380, "symmetry": "Ag", "kinetic_energy_and_motion": "Ti 71%, O 29%"}, {"frequency_cm-1": 406, "symmetry": "Ag", "kinetic_energy_and_motion": "O 72%, Ti 28%"}, {"frequency_cm-1": 417, "symmetry": "Ag", "kinetic_energy_and_motion": "O 88%; stretches Ti–O"}, {"frequency_cm-1": 435, "symmetry": "Bg", "kinetic_energy_and_motion": "O 91%; stretches Ti–O"}, {"frequency_cm-1": 441, "symmetry": "Ag", "kinetic_energy_and_motion": "O 97%"}, {"frequency_cm-1": 474, "symmetry": "Ag", "kinetic_energy_and_motion": "O 90%; stretches Ti–O"}, {"frequency_cm-1": 485, "symmetry": "Ag", "kinetic_energy_and_motion": "O 96%"}, {"frequency_cm-1": 522, "symmetry": "Ag", "kinetic_energy_and_motion": "O 96%; stretches Ti–O"}, {"frequency_cm-1": 536, "symmetry": "Bg", "kinetic_energy_and_motion": "O 96%; stretches Ti–O"}, {"frequency_cm-1": 576, "symmetry": "Ag", "kinetic_energy_and_motion": "O 90%; stretches Ti–O"}, {"frequency_cm-1": 625, "symmetry": "Bg", "kinetic_energy_and_motion": "O 98%; stretches Ti–O"}, {"frequency_cm-1": 732, "symmetry": "Ag", "kinetic_energy_and_motion": "O 76%, Ti 24%; stretches Ti–O"}], "optical_modes_by_where_symmetry_allows_them": {"Raman": "16Ag + 8Bg", "infrared": "7Au + 14Bu"}}, "structure": {"cell": {"a": 9.95, "b": 3.808, "c": 9.507, "beta": 91.59}, "sites": [["Ti", "4i", 0.0605, 0, 0.3579], ["Ti", "4i", 0.1336, 0, 0.0478], ["Ti", "4i", 0.2144, 0, 0.7319], ["O", "4i", 0.0465, 0, 0.8462], ["O", "4i", 0.1247, 0, 0.5631], ["O", "4i", 0.2468, 0, 0.2435], ["O", "4i", 0.3187, 0, 0.9384], ["O", "4i", 0.399, 0, 0.6583]], "relaxed_in": "r²SCAN+U (U = 1.4 eV on Ti)", "starting_structure": "a measured one from the Crystallography Open Database"}, "ground_state": {"method": "r²SCAN+U", "program": "dft", "energy_above_hull_meV_per_atom": 24, "magnetic_order": "antiferromagnetic"}, "notes_on_the_results": {"notes": ["The lines' areas aren't calculated. The DFT code gives a magnet's only in a GGA, and in PBEsol without a U this one has no gap, or almost none.", "A separate calculation of its harmonic spectrum, by frozen waves, found no imaginary mode at its own wavevectors.", "The remaining notes are on the crystal's structure and ground state.", "The crystal lies 24 meV per atom above another structure of this formula, one from our own calculations in space group Cmc2_1."]}, "run_times": {"this_property": ["r²SCAN+U finite-difference Γ-point phonons with their ground state (16 atoms, 240 k-points, spin-polarised): 47 min on 16 vCPUs (Intel Xeon).", "PBEsol single point (16 atoms, 48 k-points, spin-polarised): 16 s on 4 vCPUs (Intel Xeon).", "Together these used 12 vCPU-hours."]}}